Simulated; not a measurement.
{"fragment": "Nb(CH3)Cl", "formula": "NbCH3Cl", "face": "NbSi₂(10-12)", "about": "Part of a network of reactions for the thermal atomic layer deposition of NbSi2 on itself. The slab was cut from the crystal at rev-vdW-DF2's lattice (a = 4.810, c = 6.607 Å), and is 7.6 Å thick, with its lowest 52% of atoms held and Si outermost. In rev-vdW-DF2 it had the lowest surface energy, by only 1 to 3%, of 24 endings of 6 low-index faces that aren't polar, each in its smallest cell, at chemical potentials midway between those of the film's equilibria with its two neighbouring solids. In rev-vdW-DF2's tests of this slab with Cl, CO and an adatom, a finer k-mesh than the energies' moved an energy of adsorption by up to 0.006 eV (0.5%), a wider cell (where the site was the same) by 0.01 eV (1.0%), and more held layers by 0.03 eV (2.5%), where the percentages are of those energies' mean size.", "method": "Plane-wave PAW DFT. rev-vdW-DF2 made the structures and vibrations, from starts that learned potentials proposed, and r²SCAN+rVV10, optB88-vdW and RPBE are single points on those structures. optB88-vdW is close kin to rev-vdW-DF2, so their agreement shows little, and RPBE has no dispersion, so it binds large fragments too weakly. A star marks what is adsorbed. Each fragment is alone in its cell on a clean face, where a film that grows is crowded and rough. Energies are electronic, with no zero-point energy unless they say so. The slab is Nb27Si60, with its lowest 45 atoms held, in a cell of 1.53 nm² by 25 Å, with a dipole correction. Its k-mesh is 2×2 shifted for structures and 3×3 shifted for energies, which are extrapolated from a Gaussian smearing of 0.2 eV. Each energy had a search for lower electronic states. rev-vdW-DF2's also tested for a magnet, and the other methods have spin only where it found one. Free molecules and solids were relaxed in rev-vdW-DF2 too, in cells and meshes of their own, and each method has one cutoff for them and the slab. Atoms count as bonded within 1.22 times the sum of their covalent radii plus 0.1 Å, and hollows of different stacking aren't told apart. Wavenumbers are with the slab held still, so by the reduced mass the stretch of a bond to one of its atoms is too low, by up to about half where that atom is much the lighter.", "search": "The learned potential PET-MAD relaxed 112 starts, which were made by docking it at random sites. It then tried 64 changes to the lowest. Another learned potential relaxed 144 more starts. DFT relaxed 5 of the proposed structures.", "known_errors": ["Against 9 binding energies of H, O and small molecules on Ru, Rh and Ir, derived from measurements, the mean absolute error was 0.33 eV (29% of the mean size) in rev-vdW-DF2, 0.49 (43%) in r²SCAN+rVV10, 0.33 (29%) in optB88-vdW and 0.29 (25%) in RPBE. In rev-vdW-DF2, all of them were too strong. RPBE's error is mostly that of NH₃ and two alkanes, which it binds too weakly or not at all. In rev-vdW-DF2, 7 differences between them of over 0.2 eV (0.61 on average) were 25% off, and 100% had the right sign. So rev-vdW-DF2 missed our pass mark (0.2 eV and 25%, with differences under 50% off and 85% right in sign). Trends between faces are barely tested. No measured case had a halogen, a precursor or a large ligand, or was on Mo or a compound.", "In all 26 whole reactions that were checked against tabulated enthalpies (of metal halides, carbonyls and RuO₄), all four methods put the way from the gaseous precursor to the film too far uphill, by a mean 1.6 to 1.9 eV a molecule (47% to 57% of the mean size). Their spread doesn't show this error, and how it's shared among the steps is unknown.", "A random 75 early fragments were searched again, about three times as hard and from another seed. In rev-vdW-DF2 that found a state over 0.1 eV lower (3% of a mean formation energy) in 6 of them, by at most 0.8 eV. The larger ones among them had had about 50 to 65 starts on PET-MAD, where later ones have 112."], "first_starts_that_became_something_else_on_PET-MAD": {"NbCl* + CH3*": 16}, "formation_energy_eV": {"reaction": "Nb(solid) + CH4(g) + HCl(g) → Nb(CH3)Cl* + H2(g)", "rev-vdW-DF2": -1.44, "r²SCAN+rVV10": -1.68, "optB88-vdW": -1.45, "RPBE": -0.91, "range": "0.77 eV, 56% of their mean size (0.24 eV without RPBE)", "signs": "agree"}, "in_rev-vdW-DF2": {"bonded": "Nb to 2 Nb and 4 Si; C to 1 Nb; H to 1 Nb", "bonds_to_the_slab_Å": {"Nb1–Si(s)": [2.58, 2.62, 2.64, 2.79], "Nb1–Nb(s)": [2.99, 3.42], "C2–Nb(s)": [2.6], "H5–Nb(s)": [2.23]}, "own_bonds_Å": {"Nb1–C2": 2.25, "C2–H3": 1.1, "C2–H4": 1.1, "C2–H5": 1.13, "Nb1–Cl6": 2.33}, "bader_charge_e": 0.25, "bader_charges_e": {"Nb1": 1.27, "C2": -0.46, "H3": 0.03, "H4": 0.03, "H5": -0.03, "Cl6": -0.57}, "work_function_eV": {"clean": 4.98, "with_it": 4.96}, "d_band_centre_of_the_bonded_atoms_when_clean_eV": 0.64, "largest_move_of_a_slab_atom_Å": 0.22, "wavenumbers_cm-1": "42 60 112 138 169 186 260 300 367 432 620 657 1224 1311 1388 2666 2920 2994", "poses_and_their_eV_above_it_on_the_structures_mesh": [["Nb to 2 Nb and 4 Si; C to 1 Nb; H to 1 Nb", 0.0], ["Nb to 2 Nb and 5 Si; C to 1 Nb; H to 1 Nb", 0.1], ["Nb to 2 Nb and 4 Si; C to 1 Nb; Cl to 1 Nb", 0.2], ["Nb to 2 Nb and 4 Si; C to 1 Nb; H to 1 Nb", 0.27], ["Nb to 2 Nb and 5 Si; Cl to 1 Nb", 0.42]], "structure_Å": "Nb1 0.00 0.00 1.03; C2 0.37 2.02 1.93; H3 1.26 1.87 2.56; H4 -0.53 2.13 2.57; H5 0.51 3.06 1.51; Cl6 0.30 -1.14 3.04; Si(s) -0.31 -0.10 -1.57; Nb(s) 0.47 2.44 -0.64; Nb(s) -2.74 -1.09 -0.71; Si(s) 1.52 -1.66 -0.62; Si(s) 2.30 0.66 -0.07; Si(s) -1.98 1.30 0.02"}, "run_times": ["a search for a fragment's poses with the learned potential PET-MAD (93 atoms): 590 s on 16 vCPUs (AMD EPYC).", "relaxations with a learned potential, and not DFT (93 atoms): 18 s on one shared H100.", "rev-vdW-DF2 relaxation of a slab, 6 runs (87 to 93 atoms): 33 to 450 s each on 16 vCPUs (AMD EPYC, Intel Xeon).", "rev-vdW-DF2 single point on a slab, with a search for lower electronic states, 3 runs (87 to 93 atoms): 16 to 211 s each on 16 vCPUs (AMD EPYC).", "r²SCAN+rVV10 single point on a slab, with a search for lower electronic states, 2 runs (87 to 93 atoms): 89 to 173 s each on 16 vCPUs (AMD EPYC).", "optB88-vdW single point on a slab, with a search for lower electronic states, 2 runs (87 to 93 atoms): 48 to 50 s each on 16 vCPUs (AMD EPYC).", "RPBE single point on a slab, with a search for lower electronic states, 2 runs (87 to 93 atoms): 24 to 77 s each on 16 vCPUs (AMD EPYC, Intel Xeon).", "rev-vdW-DF2 force constants of an adsorbate by finite differences in the DFT code (93 atoms): 536 s on 16 vCPUs (AMD EPYC)."]}